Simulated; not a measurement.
{"formula": "Hf2Zr4C3S3", "space_group": "C2/c", "property": "Bader charges", "method": {"name": "r²SCAN, with Bader's analysis of the density", "program": "our DFT code", "known_error": "In our tests on over 100 crystals, our DFT code's and VASP's mean charges of an element differed by 0.01 e in the median, and by about 0.3 e at most, in perchlorates, where our DFT code's match a calculation with all the electrons."}, "notes": ["A Bader charge is not an oxidation state: in a salt it's usually smaller, and in an alloy it also counts how the atoms share the space.", "Our own script averages the atoms' charges, and gives any maximum of the density on a bond between two like atoms of a non-metal or metalloid to those atoms.", "Electrons between the atoms, as in an electride, count as an atom's unless the density has a maximum there.", "The values leave out spin–orbit coupling."], "values": {"mean_charges_e": {"Hf": 1.89, "Zr": 1.8, "C": -2.24, "S": -1.42}, "mean_basin_volumes_Å3": {"Hf": 12.4, "Zr": 12.7, "C": 14.8, "S": 21.2}}, "structure": {"cell": {"a": 10.235, "b": 5.911, "c": 12.606, "beta": 105.69}, "sites": [["Hf", "8f", 0.0509, 0.0838, 0.9011], ["Zr", "8f", 0.1168, 0.4178, 0.1005], ["Zr", "8f", 0.216, 0.4161, 0.3995], ["C", "4c", 0.25, 0.25, 0], ["C", "8f", 0.0817, 0.2452, 0.5], ["S", "4e", 0, 0.5883, 0.25], ["S", "8f", 0.1642, 0.081, 0.2498]], "relaxed_in": "r²SCAN", "starting_structure": "a calculated one from the Open Quantum Materials Database"}, "ground_state": {"method": "r²SCAN", "program": "our DFT code", "energy_above_hull_meV_per_atom": 1, "magnetic_order": "none"}, "run_times": {"this_property": ["Our DFT code, r²SCAN single point with Bader charges (24 atoms, 300 k-points): 26 s on 16 vCPUs (AMD EPYC)."]}}